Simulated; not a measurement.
{"formula": "W3MoTe2Se6", "space_group": "P-6m2", "property": "effective masses", "method": {"name": "r²SCAN+rVV10 without spin–orbit coupling or phonons, as the bare bands' conductivity masses, averaged over each edge's carriers at 300 K", "program": "The DFT code and BoltzTraP2 26.3.1", "known_error": "In our tests against HSE06 with spin–orbit coupling, r²SCAN's mean masses were 8% off for the electrons of 12 semiconductors and 13% off for the holes of nine, which were mostly too light."}, "notes": ["A carrier's mass is the harmonic mean over directions.", "The distance to the next band is the least at one k-point, among the states within 0.1 eV of the edge.", "Spin–orbit coupling on its heavy atoms can change the masses markedly.", "Values are capped at 50 mₑ. A heavier mass is only rough, and the interpolation's noise can make it far too light.", "The remaining notes are on the crystal's structure and ground state.", "The ground state's two gaps alone don't show whether spin–orbit coupling has inverted the bands.", "Without spin–orbit coupling, a narrow gap in r²SCAN+rVV10 of a compound of Sb, Te, Hg or Tl can be too wide as well as too narrow.", "With spin–orbit coupling a gap in r²SCAN+rVV10 is usually too narrow, unless the bands are inverted, so it needn't be nearer the real one than the gap without."], "caution": "The crystal's structure or ground state is in some doubt; see the notes after the results.", "structure": {"cell": {"a": 3.357, "c": 26.837}, "sites": [["W", "1a", 0, 0, 0], ["W", "2h", "1/3", "2/3", 0.2573], ["Mo", "1b", 0, 0, 0.5], ["Te", "2h", "1/3", "2/3", 0.0698], ["Se", "2g", 0, 0, 0.196], ["Se", "2g", 0, 0, 0.3186], ["Se", "2h", "1/3", "2/3", 0.4389]], "relaxed_in": "r²SCAN+rVV10", "starting_structure": "a calculated one from the Alexandria database"}, "values": {"electron_mass_mₑ": 0.77, "electron_masses_by_direction_mₑ": {"in the ab plane": 0.51, "along c": "over 50"}, "electron_density_of_states_mass_mₑ": 1.3, "effective_density_of_conduction_states_at_300_K_per_cm3": 3.9e+19, "conduction_bottom_at": "K", "distance_to_the_next_conduction_band_eV": 0.27, "hole_mass_mₑ": 0.9, "hole_masses_by_direction_mₑ": {"in the ab plane": 0.6, "along c": "over 50"}, "hole_density_of_states_mass_mₑ": 1.8, "effective_density_of_valence_states_at_300_K_per_cm3": 6.3e+19, "valence_top_at": "K", "distance_to_the_next_valence_band_eV": 0.61}, "ground_state": {"method": "r²SCAN+rVV10", "program": "dft", "energy_above_hull_meV_per_atom": 45, "magnetic_order": "none"}, "notes_on_the_results": {"notes": ["Electrons, whose edge lies at K: 0.51 mₑ in the ab plane and over 3100 along c, with a harmonic mean of 0.77. Their density-of-states mass, with all bands and valleys, is 1.34 mₑ. At the edge's own wavevector, the next band lies 0.27 eV higher. Among the states within 0.1 eV of the edge, that vertical distance is no smaller.", "Holes, whose edge lies at K: 0.60 mₑ in the ab plane and 5500 along c, with a harmonic mean of 0.90. Their density-of-states mass, with all bands and valleys, is 1.85 mₑ. At the edge's own wavevector, the next band lies 0.62 eV lower. Among the states within 0.1 eV of the edge, that vertical distance falls to about 0.61 eV.", "The remaining notes are on the crystal's structure and ground state.", "Another structure of this formula, one from the Materials Project in space group P-6m2 too but with its atoms arranged differently, lies 20 meV per atom below the crystal."]}, "run_times": {"this_property": ["r²SCAN+rVV10 single point with band energies, 5 runs (12 atoms, 162 k-points): from 10 s (bands at 38 k-points) to 47 s (bands at 320 k-points) on 16 vCPUs (AMD EPYC), summing to 2.1 min.", "r²SCAN+rVV10 single point with band energies (12 atoms, 162 k-points, bands at 1 k-point): 17 s on 4 vCPUs (AMD EPYC).", "BoltzTraP2, band interpolation and Boltzmann transport (12 atoms, 7 bands, 152 irreducible k-points): 4 s on 4 vCPUs (Intel Xeon).", "Together these used 36 vCPU-minutes."]}}